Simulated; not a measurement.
{"formula": "CsZnF3", "space_group": "P6_3/mmc", "property": "spin–orbit splittings at the band edges", "method": {"name": "r²SCAN with spin–orbit coupling", "program": "dft", "known_error": "In our tests on 11 semiconductors with no atom heavier than tellurium, r²SCAN's split-off energies were typically 5% under the measured ones (in Carrier and Wei, arXiv:cond-mat/0403409), while its gaps are usually too narrow, and its spin splittings have had only one test against measurement (Sakano et al., arXiv:1205.3005)."}, "notes": ["The bands, and so the gap, were made self-consistent with spin–orbit coupling, with no atom moved.", "The crystal has an inversion, which with time reversal keeps every level twofold, so no band's spins are split.", "The remaining notes are on the crystal's structure and ground state.", "The gap of a halide in r²SCAN is typically 25 to 35% too narrow, by our tests."], "caution": "The crystal's structure or ground state is in some doubt; see the notes after the results.", "structure": {"cell": {"a": 6.266, "c": 5.276}, "sites": [["Cs", "2c", "1/3", "2/3", 0.25], ["Zn", "2a", 0, 0, 0], ["F", "6h", 0.8568, 0.7136, 0.25]], "relaxed_in": "r²SCAN", "starting_structure": "a calculated one, made by putting other elements into a structure from the Materials Project or the Crystallography Open Database and relaxing it with the learned potential PET-OMat"}, "values": {"r²SCAN_gap_without_the_coupling_eV": 5.7, "r²SCAN_gap_with_the_coupling_eV": 5.67, "valence_top_at": "Γ", "conduction_bottom_at": "Γ", "valence_spin_splitting_meV": 0, "valence_spin_splitting_coefficient_α_eV_Å": 0, "conduction_spin_splitting_meV": 0, "conduction_spin_splitting_coefficient_α_eV_Å": 0}, "ground_state": {"method": "r²SCAN", "program": "dft", "energy_above_hull_meV_per_atom": 18, "magnetic_order": "none"}, "notes_on_the_results": {"notes": ["Without the coupling, neither edge is a threefold level that lies clear of the other bands, so no split-off energy is given.", "The remaining notes are on the crystal's structure and ground state.", "The crystal lies 18 meV per atom above another structure of this formula, one from our own calculations in space group R-3m."]}, "run_times": {"this_property": ["r²SCAN+SOC single point with band energies (10 atoms, 80 k-points, with a search for the band edges over many further k-points): 9 s on 16 vCPUs (Intel Xeon)."]}}